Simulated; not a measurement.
{"series": "Responses to fields and strains: Al0.75Sc0.25N with n La on cation sites, in a cell of 48 formula units, stress-free", "what_changes": "the number n", "about": "These values are gathered from the members' own records, and the series may have further members that aren't given here. A pair of members is compared in the methods that have both. The methods disagree on it if two put it in opposite orders, each by more than any stated margin, and it's otherwise too close to tell if one is within that margin. Signs are counted likewise. A percentage is null where the mean size is within the margin. Agreement between methods doesn't show that they're right.", "quantities": [{"quantity": "the wurtzite phase's static permittivity along c", "methods_and_checks": ["DFT, for one domain at 0 K, from structures that the learned potential PET-MAD proposed. Each functional has its own relaxations. Against measurements, the static permittivity of stress-free cells in r²SCAN+rVV10 had errors of −35 to +15% (9 values) in AlN and its alloys."], "members": [{"member": "n = 0 (Al36Sc12N48)", "r²SCAN+rVV10": 11.97, "r²SCAN": 11.98, "PBEsol": 12.8, "LDA": 12.58, "HSE06": 11.86}, {"member": "n = 1 (Al35Sc12LaN48)", "r²SCAN+rVV10": 12.56, "r²SCAN": 12.58, "PBEsol": 13.42, "LDA": 13.21, "HSE06": 12.4}, {"member": "n = 2 (Al34Sc12La2N48)", "r²SCAN+rVV10": 12.96, "r²SCAN": 13.02, "PBEsol": 13.87, "LDA": 13.61, "HSE06": 12.81}, {"member": "n = 4 (Al32Sc12La4N48)", "r²SCAN+rVV10": 14.72, "r²SCAN": 14.78, "PBEsol": 15.78, "LDA": 15.56, "HSE06": 14.46}, {"member": "n = 6 (Al30Sc12La6N48)", "r²SCAN+rVV10": 15.63, "r²SCAN": 15.7, "PBEsol": 16.69, "LDA": 16.46, "HSE06": 15.29}, {"member": "n = 8 (Al28Sc12La8N48)", "r²SCAN+rVV10": 16.04, "r²SCAN": 16.21, "PBEsol": 17.01, "LDA": 16.69, "HSE06": 15.68}], "agreement": {"margin": 0.05, "all methods": {"on_each_member's_sign": {"agree": 6, "disagree": 0}, "on_each_pair's_order": {"agree": 15, "disagree": 0}}, "r²SCAN against r²SCAN+rVV10": {"on_each_member's_sign": {"agree": 6, "disagree": 0}, "on_each_pair's_order": {"agree": 15, "disagree": 0}, "mean_difference": 0.065, "mean_absolute_difference_as_percent_of_the_mean_size": 0.5, "mean_absolute_difference_in_changes_between_members_as_percent_of_their_mean_size": 3.0}, "PBEsol against r²SCAN+rVV10": {"on_each_member's_sign": {"agree": 6, "disagree": 0}, "on_each_pair's_order": {"agree": 15, "disagree": 0}, "mean_difference": 0.948, "mean_absolute_difference_as_percent_of_the_mean_size": 6.8, "mean_absolute_difference_in_changes_between_members_as_percent_of_their_mean_size": 5.8}, "LDA against r²SCAN+rVV10": {"on_each_member's_sign": {"agree": 6, "disagree": 0}, "on_each_pair's_order": {"agree": 15, "disagree": 0}, "mean_difference": 0.705, "mean_absolute_difference_as_percent_of_the_mean_size": 5.0, "mean_absolute_difference_in_changes_between_members_as_percent_of_their_mean_size": 5.4}, "HSE06 against r²SCAN+rVV10": {"on_each_member's_sign": {"agree": 6, "disagree": 0}, "on_each_pair's_order": {"agree": 15, "disagree": 0}, "mean_difference": -0.23, "mean_absolute_difference_as_percent_of_the_mean_size": 1.6, "mean_absolute_difference_in_changes_between_members_as_percent_of_their_mean_size": 6.1}}}, {"quantity": "the wurtzite phase's e33, in C/m²", "methods_and_checks": ["DFT, for one domain at 0 K, from structures that the learned potential PET-MAD proposed. Each functional has its own relaxations. Against measurements, the constants e of stress-free cells in r²SCAN+rVV10 had errors of −13 to +24% (14 values) in AlN and its alloys."], "members": [{"member": "n = 0 (Al36Sc12N48)", "r²SCAN+rVV10": 2.25, "r²SCAN": 2.17, "PBEsol": 2.36, "LDA": 2.49, "HSE06": 2.27}, {"member": "n = 1 (Al35Sc12LaN48)", "r²SCAN+rVV10": 2.22, "r²SCAN": 2.15, "PBEsol": 2.34, "LDA": 2.46, "HSE06": 2.23}, {"member": "n = 2 (Al34Sc12La2N48)", "r²SCAN+rVV10": 2.05, "r²SCAN": 1.98, "PBEsol": 2.19, "LDA": 2.3, "HSE06": 2.07}, {"member": "n = 4 (Al32Sc12La4N48)", "r²SCAN+rVV10": 2.26, "r²SCAN": 2.2, "PBEsol": 2.44, "LDA": 2.54, "HSE06": 2.29}, {"member": "n = 6 (Al30Sc12La6N48)", "r²SCAN+rVV10": 2.2, "r²SCAN": 2.14, "PBEsol": 2.36, "LDA": 2.48, "HSE06": 2.21}, {"member": "n = 8 (Al28Sc12La8N48)", "r²SCAN+rVV10": 1.99, "r²SCAN": 1.93, "PBEsol": 2.16, "LDA": 2.26, "HSE06": 2.0}], "agreement": {"margin": 0.015, "all methods": {"on_each_member's_sign": {"agree": 6, "disagree": 0}, "on_each_pair's_order": {"agree": 12, "disagree": 1, "too_close_to_tell": 2}}, "r²SCAN against r²SCAN+rVV10": {"on_each_member's_sign": {"agree": 6, "disagree": 0}, "on_each_pair's_order": {"agree": 13, "disagree": 0, "too_close_to_tell": 2}, "mean_difference": -0.0667, "mean_absolute_difference_as_percent_of_the_mean_size": 3.1, "mean_absolute_difference_in_changes_between_members_as_percent_of_their_mean_size": 7.1}, "PBEsol against r²SCAN+rVV10": {"on_each_member's_sign": {"agree": 6, "disagree": 0}, "on_each_pair's_order": {"agree": 12, "disagree": 1, "too_close_to_tell": 2}, "mean_difference": 0.147, "mean_absolute_difference_as_percent_of_the_mean_size": 6.8, "mean_absolute_difference_in_changes_between_members_as_percent_of_their_mean_size": 26.4}, "LDA against r²SCAN+rVV10": {"on_each_member's_sign": {"agree": 6, "disagree": 0}, "on_each_pair's_order": {"agree": 12, "disagree": 1, "too_close_to_tell": 2}, "mean_difference": 0.26, "mean_absolute_difference_as_percent_of_the_mean_size": 12.0, "mean_absolute_difference_in_changes_between_members_as_percent_of_their_mean_size": 17.3}, "HSE06 against r²SCAN+rVV10": {"on_each_member's_sign": {"agree": 6, "disagree": 0}, "on_each_pair's_order": {"agree": 14, "disagree": 0, "too_close_to_tell": 1}, "mean_difference": 0.0167, "mean_absolute_difference_as_percent_of_the_mean_size": 0.8, "mean_absolute_difference_in_changes_between_members_as_percent_of_their_mean_size": 7.1}}}, {"quantity": "the wurtzite phase's d33 with its plane clamped, in pm/V", "methods_and_checks": ["DFT, for one domain at 0 K, from structures that the learned potential PET-MAD proposed. Each functional has its own relaxations. Against measurements, the constants d of stress-free cells in r²SCAN+rVV10 had errors of −22 to +28% (9 values) in AlN and its alloys."], "members": [{"member": "n = 0 (Al36Sc12N48)", "r²SCAN+rVV10": 9.06, "r²SCAN": 8.66, "PBEsol": 10.55, "LDA": 10.84, "HSE06": 9.2}, {"member": "n = 1 (Al35Sc12LaN48)", "r²SCAN+rVV10": 8.89, "r²SCAN": 8.55, "PBEsol": 10.36, "LDA": 10.59, "HSE06": 8.99}, {"member": "n = 2 (Al34Sc12La2N48)", "r²SCAN+rVV10": 8.14, "r²SCAN": 7.84, "PBEsol": 9.63, "LDA": 9.75, "HSE06": 8.33}, {"member": "n = 4 (Al32Sc12La4N48)", "r²SCAN+rVV10": 9.66, "r²SCAN": 9.45, "PBEsol": 11.58, "LDA": 11.49, "HSE06": 9.95}, {"member": "n = 6 (Al30Sc12La6N48)", "r²SCAN+rVV10": 10.05, "r²SCAN": 9.79, "PBEsol": 11.91, "LDA": 12.04, "HSE06": 10.16}, {"member": "n = 8 (Al28Sc12La8N48)", "r²SCAN+rVV10": 9.25, "r²SCAN": 9.01, "PBEsol": 11.07, "LDA": 11.2, "HSE06": 9.36}], "agreement": {"margin": 0.05, "all methods": {"on_each_member's_sign": {"agree": 6, "disagree": 0}, "on_each_pair's_order": {"agree": 15, "disagree": 0}}, "r²SCAN against r²SCAN+rVV10": {"on_each_member's_sign": {"agree": 6, "disagree": 0}, "on_each_pair's_order": {"agree": 15, "disagree": 0}, "mean_difference": -0.292, "mean_absolute_difference_as_percent_of_the_mean_size": 3.2, "mean_absolute_difference_in_changes_between_members_as_percent_of_their_mean_size": 10.7}, "PBEsol against r²SCAN+rVV10": {"on_each_member's_sign": {"agree": 6, "disagree": 0}, "on_each_pair's_order": {"agree": 15, "disagree": 0}, "mean_difference": 1.67, "mean_absolute_difference_as_percent_of_the_mean_size": 18.3, "mean_absolute_difference_in_changes_between_members_as_percent_of_their_mean_size": 30.6}, "LDA against r²SCAN+rVV10": {"on_each_member's_sign": {"agree": 6, "disagree": 0}, "on_each_pair's_order": {"agree": 15, "disagree": 0}, "mean_difference": 1.81, "mean_absolute_difference_as_percent_of_the_mean_size": 19.7, "mean_absolute_difference_in_changes_between_members_as_percent_of_their_mean_size": 22.4}, "HSE06 against r²SCAN+rVV10": {"on_each_member's_sign": {"agree": 6, "disagree": 0}, "on_each_pair's_order": {"agree": 15, "disagree": 0}, "mean_difference": 0.157, "mean_absolute_difference_as_percent_of_the_mean_size": 1.7, "mean_absolute_difference_in_changes_between_members_as_percent_of_their_mean_size": 10.1}}}, {"quantity": "the wurtzite phase's thickness coupling kt², in %", "methods_and_checks": ["DFT, for one domain at 0 K, from structures that the learned potential PET-MAD proposed. Each functional has its own relaxations. Against measurements, the coupling of stress-free cells in r²SCAN+rVV10 had errors of −4 to +94% (7 values) in AlN and its alloys."], "members": [{"member": "n = 0 (Al36Sc12N48)", "r²SCAN+rVV10": 16.1, "r²SCAN": 15.0, "PBEsol": 18.0, "LDA": 19.5, "HSE06": 16.6}, {"member": "n = 1 (Al35Sc12LaN48)", "r²SCAN+rVV10": 15.1, "r²SCAN": 14.1, "PBEsol": 16.9, "LDA": 18.2, "HSE06": 15.4}, {"member": "n = 2 (Al34Sc12La2N48)", "r²SCAN+rVV10": 12.7, "r²SCAN": 11.9, "PBEsol": 14.7, "LDA": 15.7, "HSE06": 13.2}, {"member": "n = 4 (Al32Sc12La4N48)", "r²SCAN+rVV10": 14.4, "r²SCAN": 13.7, "PBEsol": 16.8, "LDA": 17.5, "HSE06": 15.1}, {"member": "n = 6 (Al30Sc12La6N48)", "r²SCAN+rVV10": 13.8, "r²SCAN": 13.1, "PBEsol": 16.0, "LDA": 17.0, "HSE06": 14.2}, {"member": "n = 8 (Al28Sc12La8N48)", "r²SCAN+rVV10": 11.5, "r²SCAN": 10.8, "PBEsol": 13.7, "LDA": 14.6, "HSE06": 11.9}], "agreement": {"margin": 0.15, "all methods": {"on_each_member's_sign": {"agree": 6, "disagree": 0}, "on_each_pair's_order": {"agree": 14, "disagree": 0, "too_close_to_tell": 1}}, "r²SCAN against r²SCAN+rVV10": {"on_each_member's_sign": {"agree": 6, "disagree": 0}, "on_each_pair's_order": {"agree": 15, "disagree": 0}, "mean_difference": -0.833, "mean_absolute_difference_as_percent_of_the_mean_size": 6.0, "mean_absolute_difference_in_changes_between_members_as_percent_of_their_mean_size": 9.7}, "PBEsol against r²SCAN+rVV10": {"on_each_member's_sign": {"agree": 6, "disagree": 0}, "on_each_pair's_order": {"agree": 14, "disagree": 0, "too_close_to_tell": 1}, "mean_difference": 2.08, "mean_absolute_difference_as_percent_of_the_mean_size": 15.0, "mean_absolute_difference_in_changes_between_members_as_percent_of_their_mean_size": 13.3}, "LDA against r²SCAN+rVV10": {"on_each_member's_sign": {"agree": 6, "disagree": 0}, "on_each_pair's_order": {"agree": 15, "disagree": 0}, "mean_difference": 3.15, "mean_absolute_difference_as_percent_of_the_mean_size": 22.6, "mean_absolute_difference_in_changes_between_members_as_percent_of_their_mean_size": 7.5}, "HSE06 against r²SCAN+rVV10": {"on_each_member's_sign": {"agree": 6, "disagree": 0}, "on_each_pair's_order": {"agree": 15, "disagree": 0}, "mean_difference": 0.467, "mean_absolute_difference_as_percent_of_the_mean_size": 3.3, "mean_absolute_difference_in_changes_between_members_as_percent_of_their_mean_size": 7.8}}}, {"quantity": "the wurtzite phase's C33, in GPa", "methods_and_checks": ["DFT, for one domain at 0 K, from structures that the learned potential PET-MAD proposed. Each functional has its own relaxations. Against measurements, the stiffness of stress-free cells in r²SCAN+rVV10 had errors of −16 to +14% (19 values) in AlN and its alloys."], "members": [{"member": "n = 0 (Al36Sc12N48)", "r²SCAN+rVV10": 248.0, "r²SCAN": 251.0, "PBEsol": 224.0, "LDA": 230.0, "HSE06": 246.0}, {"member": "n = 1 (Al35Sc12LaN48)", "r²SCAN+rVV10": 250.0, "r²SCAN": 251.0, "PBEsol": 226.0, "LDA": 233.0, "HSE06": 248.0}, {"member": "n = 2 (Al34Sc12La2N48)", "r²SCAN+rVV10": 252.0, "r²SCAN": 253.0, "PBEsol": 228.0, "LDA": 236.0, "HSE06": 249.0}, {"member": "n = 4 (Al32Sc12La4N48)", "r²SCAN+rVV10": 234.0, "r²SCAN": 233.0, "PBEsol": 211.0, "LDA": 221.0, "HSE06": 230.0}, {"member": "n = 6 (Al30Sc12La6N48)", "r²SCAN+rVV10": 219.0, "r²SCAN": 219.0, "PBEsol": 198.0, "LDA": 206.0, "HSE06": 217.0}, {"member": "n = 8 (Al28Sc12La8N48)", "r²SCAN+rVV10": 215.0, "r²SCAN": 215.0, "PBEsol": 195.0, "LDA": 202.0, "HSE06": 213.0}], "agreement": {"margin": 1.5, "all methods": {"on_each_member's_sign": {"agree": 6, "disagree": 0}, "on_each_pair's_order": {"agree": 13, "disagree": 0, "too_close_to_tell": 2}}, "r²SCAN against r²SCAN+rVV10": {"on_each_member's_sign": {"agree": 6, "disagree": 0}, "on_each_pair's_order": {"agree": 14, "disagree": 0, "too_close_to_tell": 1}, "mean_difference": 0.667, "mean_absolute_difference_as_percent_of_the_mean_size": 0.4, "mean_absolute_difference_in_changes_between_members_as_percent_of_their_mean_size": 8.2}, "PBEsol against r²SCAN+rVV10": {"on_each_member's_sign": {"agree": 6, "disagree": 0}, "on_each_pair's_order": {"agree": 15, "disagree": 0}, "mean_difference": -22.7, "mean_absolute_difference_as_percent_of_the_mean_size": 9.6, "mean_absolute_difference_in_changes_between_members_as_percent_of_their_mean_size": 10.3}, "LDA against r²SCAN+rVV10": {"on_each_member's_sign": {"agree": 6, "disagree": 0}, "on_each_pair's_order": {"agree": 15, "disagree": 0}, "mean_difference": -15.0, "mean_absolute_difference_as_percent_of_the_mean_size": 6.3, "mean_absolute_difference_in_changes_between_members_as_percent_of_their_mean_size": 13.7}, "HSE06 against r²SCAN+rVV10": {"on_each_member's_sign": {"agree": 6, "disagree": 0}, "on_each_pair's_order": {"agree": 14, "disagree": 0, "too_close_to_tell": 1}, "mean_difference": -2.5, "mean_absolute_difference_as_percent_of_the_mean_size": 1.1, "mean_absolute_difference_in_changes_between_members_as_percent_of_their_mean_size": 4.5}}}]}